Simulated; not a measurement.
{"title": "Ligand's decomposition on a metal, on bare Pt(111): first NH₂ is adsorbed alone; and in this step it breaks at its N–H bond", "sort": "ligand's decomposition on a metal", "process": "Steps of this sort occur in chemical vapour and atomic layer deposition. These molecules and this surface are one of many combinations that were calculated for comparison, and need not be a working process.", "equation": "NH₂* → NH* + H*", "notation": "A star marks what is bound to the surface.", "surface": "bare Pt(111), carrying the product of NH₃ → NH₂* + H", "molecules": ["NH₃, ammonia"], "series": [{"series": "on several surfaces: first NH₂ is adsorbed alone; and in this step it breaks at its N–H bond", "what_changes": "the surface", "here": "bare Pt(111)"}], "method": {"slab": "The slab was cut from the bulk crystal, with 4 atomic layers. The lowest 2 are held at the bulk's places. The cell has r²SCAN+rVV10's own lattice constants. For this record DFT relaxed all but the 32 held atoms of the slab's 67 (Pt₆₄NH₂), in a periodic cell of 11.10 by 11.10 Å at 120° (1.07 nm²) that is 22.5 Å high.", "dft": "Plane-wave PAW DFT in our DFT code, with a cutoff of 570 eV (around which the plane waves fade out), a 3×3 mesh of k-points centred on Γ, Gaussian smearing of 0.2 eV and a dipole correction. Structures were converged on r²SCAN+rVV10's own forces, to 0.03 eV/Å unless a doubt says otherwise, by our optimiser, in which a learned potential only chooses the next point. Each energy is then a single point with a search for lower electronic states, magnetic ones included. The values in rev-vdW-DF2 and RPBE are such single points on r²SCAN+rVV10's structures, and not those methods' own minima or saddles. RPBE has no dispersion term, so can put a state that dispersion binds, as it does a large adsorbed molecule, far too high.", "search": "Paths were searched with the potential PET-MAD (PET-MAD-S 1.6, learned from r²SCAN without spin), with D3(BJ) added. From 6 choices of reacting atoms it relaxed 194 poses with the bonds half made, tried to climb from 6 of them to saddles, and drove the bonds from 20 other starts, and found 21 paths, repeats included. The choices were of these sorts: with the ligand's H brought to a Pt atom bonded to one N and nine Pt; with the ligand's H brought to a Pt atom bonded to nine Pt. A second learned potential made 131 further searches for saddles. 7 of the lowest paths were then tried in DFT. The record gives one that runs downhill from the gas if there is one, and otherwise the lowest, preferring those without side reactions. Each saddle has a negative curvature in DFT, and was followed down on both sides. A lower path, or another reaction altogether, may exist.", "zero_point_terms": "They are harmonic, from the vibrations of 6 atoms at and around the reacting bonds, with all the others held. Each is for r²SCAN+rVV10's own states, and needn't suit a method whose value is between others.", "warnings": "The optimiser's points go through the program's interface for dynamics, which can warn of a trajectory's energy whenever the search jumps to an unrelated structure. A real change of electronic state at a given structure shows against its single point, and is then listed as a doubt."}, "known_errors": ["This sort of step hasn't been checked against measurements. Where 17 of our saddles' energies from the gas were set against experiments, mostly for small molecules on silicon and metals, r²SCAN+rVV10 was off by 0.38 eV on average (70% of their mean size), and too low in 16. On the same structures the error was 0.30 eV (55%) in rev-vdW-DF2, 0.28 eV (51%) in RPBE.", "In 97 random steps of this kind, searched with one potential, a second search with twice the tries found a path more than 0.1 eV lower, or one with no barrier, in 16, where barriers averaged 0.9 eV. Three slower ones hadn't ended, and neither search can find a mechanism that wasn't among its routes.", "On our structures, mostly of non-metals, VASP's single points repeated 133 of r²SCAN+rVV10's barriers to 0.008 eV on average (1% of their mean size), and 159 reaction energies to 0.012 eV (1%). A finer k-mesh moved such values by under 0.01 eV on average (under 1%), and by 0.17 eV at most.", "Energies are electronic ones, extrapolated to no smearing, with no zero-point, thermal or entropy terms and no spin–orbit coupling. They hold for this slab and coverage, and the slab's size wasn't varied for this case."], "doubts": ["Some of these results are doubtful; see the notes after them."], "reacting_bonds": {"site_and_mechanism": "with the ligand's H brought to a Pt atom bonded to nine Pt", "bonds_to_break": ["N65–H66"], "pairs_that_the_search_drew_together": ["H66–Pt55"], "bonds_free_to_break_or_stay": ["N65–Pt56", "N65–Pt60"]}, "outcome": "One saddle was found on the path.", "values": [{"quantity": "barrier", "definition": "The energy of the saddle less that of the surface before the step.", "eV": {"r²SCAN+rVV10": 1.19, "rev-vdW-DF2": 1.22, "RPBE": 1.34}, "agreement": "The slab's 2 methods with dispersion span 0.03 eV, or 3% of r²SCAN+rVV10's value.", "zero_point_term_to_add_eV": {"r²SCAN+rVV10": -0.19}}, {"quantity": "reverse barrier", "definition": "The energy of the saddle less that of the path's end.", "eV": {"r²SCAN+rVV10": 1.06, "rev-vdW-DF2": 0.99, "RPBE": 0.99}, "agreement": "The slab's 2 methods with dispersion span 0.07 eV, or 7% of r²SCAN+rVV10's value.", "zero_point_term_to_add_eV": {"r²SCAN+rVV10": -0.06}}, {"quantity": "reaction energy", "definition": "The energy of the path's end less that of the surface before the step. It's negative where the step releases energy. The product is the minimum in which this path ends, and may not be the lowest.", "eV": {"r²SCAN+rVV10": 0.13, "rev-vdW-DF2": 0.23, "RPBE": 0.35}, "agreement": "The slab's 2 methods with dispersion agree on the sign, and span 0.10 eV, or 77% of r²SCAN+rVV10's value. RPBE, without dispersion, has the same sign as r²SCAN+rVV10.", "zero_point_term_to_add_eV": {"r²SCAN+rVV10": -0.13}}, {"quantity": "reaction energy to the lowest product found", "definition": "The same equation's energy, to the lowest product of a separate search over sites and conformers, which a learned potential proposed and DFT relaxed. No path to that product was calculated. This case's series take this value. Its route or site, before it relaxed: with the ligand's H brought to a Pt atom bonded to nine Pt. In it N65 is bonded to H66, Pt55, Pt56 and Pt60; H67 is bonded to Pt57.", "eV": {"r²SCAN+rVV10": -0.09, "rev-vdW-DF2": 0.0, "RPBE": 0.1}, "agreement": "The slab's 2 methods with dispersion span 0.09 eV. RPBE, without dispersion, has the opposite sign to r²SCAN+rVV10."}], "rate_constants": {"about": "log₁₀ of rates in s⁻¹ over one saddle at one site, by harmonic transition-state theory. Each takes its method's energies, and r²SCAN+rVV10's quantum vibrations of the atoms that the zero-point terms cover, with those under 50 cm⁻¹ raised to that. The spread is that of the methods with dispersion. It isn't the whole error, since tunnelling, other paths, anharmonic motion and the other atoms' entropy are left out. None is given where a barrier is too low for the theory, or from a molecule that the method binds by under 3kT. They haven't been checked against measurements, and aren't rates of growth or etching.", "tables": [{"of": "From the surface before the step over the saddle.", "rates": [{"celsius": 100, "log10_per_second": {"r²SCAN+rVV10": -0.8, "rev-vdW-DF2": -1.2, "RPBE": -2.8}, "spread_in_decades": 0.4}, {"celsius": 200, "log10_per_second": {"r²SCAN+rVV10": 2.2, "rev-vdW-DF2": 1.9, "RPBE": 0.6}, "spread_in_decades": 0.3}, {"celsius": 300, "log10_per_second": {"r²SCAN+rVV10": 4.1, "rev-vdW-DF2": 3.8, "RPBE": 2.8}, "spread_in_decades": 0.3}, {"celsius": 400, "log10_per_second": {"r²SCAN+rVV10": 5.5, "rev-vdW-DF2": 5.2, "RPBE": 4.3}, "spread_in_decades": 0.3}]}, {"of": "Backwards from the path's end over the saddle.", "rates": [{"celsius": 100, "log10_per_second": {"r²SCAN+rVV10": -0.8, "rev-vdW-DF2": 0.2, "RPBE": 0.2}, "spread_in_decades": 1.0}, {"celsius": 200, "log10_per_second": {"r²SCAN+rVV10": 2.1, "rev-vdW-DF2": 2.9, "RPBE": 2.9}, "spread_in_decades": 0.8}, {"celsius": 300, "log10_per_second": {"r²SCAN+rVV10": 4.1, "rev-vdW-DF2": 4.7, "RPBE": 4.7}, "spread_in_decades": 0.6}, {"celsius": 400, "log10_per_second": {"r²SCAN+rVV10": 5.4, "rev-vdW-DF2": 6.0, "RPBE": 6.0}, "spread_in_decades": 0.6}]}]}, "states": {"about": "All of these are r²SCAN+rVV10's, unless a key names another method. An atom's number is its place in the cell, and a bonded neighbour is any atom within about 1.3 times the sum of the covalent radii, which at a saddle can be a mere contact. Energies count from the surface before the step, with any arriving gas far away. An imaginary wavenumber is from DFT's curvature along a direction that the optimiser's model gave, so its size is a lower limit. Stiff vibrations are the harmonic ones above 1300 cm⁻¹, of the atoms around the reacting bonds alone. A d band's centre is taken from 10 eV below the Fermi level to 5 eV above. The dipole is the whole cell's, and is positive where its positive end is on top.", "in_order": [{"state": "the surface before the step", "is": "a minimum", "energy_eV": 0.0, "lengths_Å": {"N65–H66": 1.02, "H66–Pt55": 2.73, "N65–Pt56": 2.06, "N65–Pt60": 2.06}, "stiff_vibrations_per_cm": [1526, 3437, 3542], "bonded_neighbours_Å": {"Pt55": "9 Pt at 2.70 to 2.93", "Pt56": "N65 2.06, 9 Pt at 2.75 to 2.93", "Pt60": "N65 2.06, 9 Pt at 2.75 to 2.93", "N65": "H66 1.02, H67 1.02, Pt56 2.06, Pt60 2.06", "H66": "N65 1.02"}, "bader_charges_e": {"Pt55": -0.08, "Pt56": 0.15, "Pt60": 0.15, "N65": -0.97, "H66": 0.41}, "work_function_eV": 5.21, "d_band_centres_from_the_fermi_level_eV": {"Pt55": -2.53, "Pt56": -2.8, "Pt60": -2.8}, "dipole_e_Å": 0.35}, {"state": "the path's start", "is": "a minimum", "energy_eV": 0.0, "lengths_Å": {"N65–H66": 1.01, "H66–Pt55": 2.72, "N65–Pt56": 2.06, "N65–Pt60": 2.06}}, {"state": "the saddle", "is": "a saddle", "energy_eV": 1.19, "lengths_Å": {"N65–H66": 1.42, "H66–Pt55": 1.64, "N65–Pt56": 2.03, "N65–Pt60": 2.03}, "imaginary_wavenumber_per_cm": 1145, "stiff_vibrations_per_cm": [1960, 3443], "bonded_neighbours_Å": {"Pt55": "H66 1.64, N65 2.20, 9 Pt at 2.70 to 3.02", "Pt56": "N65 2.03, 9 Pt at 2.70 to 3.02", "Pt60": "N65 2.03, 9 Pt at 2.70 to 3.02", "N65": "H67 1.02, Pt60 2.03, Pt56 2.03, Pt55 2.20", "H66": "Pt55 1.64"}, "bader_charges_e": {"Pt55": 0.05, "Pt56": 0.15, "Pt60": 0.15, "N65": -0.9, "H66": 0.18}, "work_function_eV": 5.28, "dipole_e_Å": 0.31}, {"state": "the path's end", "is": "a minimum", "energy_eV": 0.13, "lengths_Å": {"N65–H66": 2.55, "H66–Pt55": 1.55, "N65–Pt56": 1.99, "N65–Pt60": 1.99}, "stiff_vibrations_per_cm": [2242, 3480], "bonded_neighbours_Å": {"Pt55": "H66 1.55, N65 2.02, 9 Pt at 2.71 to 3.04", "Pt56": "N65 1.99, 9 Pt at 2.68 to 3.04", "Pt60": "N65 1.99, 9 Pt at 2.68 to 3.04", "N65": "H67 1.02, Pt60 1.99, Pt56 1.99, Pt55 2.02", "H66": "Pt55 1.55"}, "bader_charges_e": {"Pt55": 0.2, "Pt56": 0.18, "Pt60": 0.18, "N65": -0.88, "H66": 0.03}, "work_function_eV": 5.34, "dipole_e_Å": 0.28, "other_bonds_since_the_reactants": "Pt55–N65 formed"}]}, "structures": {"about": "Positions in Å of the reacting groups and the atoms that hold them, with the vacuum along +z. The slab is periodic in its plane, so two bonded atoms may be printed a cell apart. The minima and saddles are r²SCAN+rVV10's.", "the path's start": "Pt55 5.55 1.54 12.71; Pt56 4.14 4.11 12.90; Pt60 6.96 4.11 12.90; N65 5.55 3.98 14.40; H66 5.55 3.12 14.94; H67 5.55 4.78 15.02", "the saddle": "Pt55 5.55 1.42 12.88; Pt56 4.05 4.04 12.86; Pt60 7.05 4.04 12.86; N65 5.55 3.31 14.01; H66 5.55 1.96 14.43; H67 5.55 3.59 14.99", "the path's end": "Pt55 5.55 1.41 13.04; Pt56 4.05 4.05 12.87; Pt60 7.05 4.05 12.87; N65 5.55 3.24 13.90; H66 5.55 0.76 14.45; H67 5.55 3.31 14.91"}, "notes_on_the_results": {"doubts": ["The program warned of the electronic state or energy of the lowest product (unconfirmed nonmagnetic state).", "The program warned of the electronic state or energy of the surface before the step (unconfirmed nonmagnetic state).", "The program warned of the electronic state or energy of the path's start (unconfirmed nonmagnetic state).", "The program warned of the electronic state or energy of the saddle (unconfirmed nonmagnetic state).", "The program warned of the electronic state or energy of the path's end (unconfirmed nonmagnetic state)."]}, "run_times": ["search for the lowest product with the learned potential PET-MAD and D3(BJ), 2 runs (67 to 68 atoms): 153 to 360 s each on 16 vCPUs (AMD EPYC).", "first guesses at the step's saddles with the learned potential PET-MAD and D3(BJ), 2 runs (67 to 68 atoms): 181 to 254 s each on 16 vCPUs (AMD EPYC).", "relaxations with a learned potential, and not DFT, 2 runs (67 atoms): 8 to 30 s each on one shared H100.", "checks of the proposed structures with the learned potential PET-MAD and D3(BJ), 3 runs (67 to 68 atoms): 18 to 52 s each on 8 vCPUs (AMD EPYC, Intel Xeon).", "r²SCAN+rVV10 relaxation in our DFT code, with the learned potential PET-MAD choosing the steps, 8 runs (64 to 67 atoms): 103 to 482 s each on 16 vCPUs (AMD EPYC, Intel Xeon).", "r²SCAN+rVV10 single point in our DFT code, with a search for lower electronic states, 11 runs (64 to 67 atoms): 1,340 to 4,920 s each on 16 vCPUs (AMD EPYC, AMD EPYC 9755, Intel Xeon, Intel Xeon 6975P-C).", "r²SCAN+rVV10 relaxation of a molecule in our DFT code, with the learned potential PET-MAD choosing the steps (4 atoms): 14 s on 8 vCPUs (AMD EPYC).", "r²SCAN+rVV10 single point of a molecule in our DFT code, with a search for lower electronic states (4 atoms): 12 s on 8 vCPUs (AMD EPYC).", "search for the step's paths with the learned potential PET-MAD and D3(BJ) (67 atoms): 528 s on 16 vCPUs (AMD EPYC).", "searches for saddles and their ends with a learned potential, and not DFT, 3 runs (67 atoms): 3 to 67 s each on one shared H100.", "turning groups about their bonds, with no energies: 3 s on 4 vCPUs (AMD EPYC).", "r²SCAN+rVV10 search for saddles and their ends in our DFT code, with the learned potential PET-MAD choosing the steps (67 atoms): 6,501 s on 16 vCPUs (Intel Xeon).", "rev-vdW-DF2 single point in our DFT code, with a search for lower electronic states, 2 runs (67 atoms): 562 to 594 s each on 16 vCPUs (Intel Xeon, Intel Xeon 6975P-C).", "RPBE single point in our DFT code, with a search for lower electronic states, 2 runs (67 atoms): 461 to 717 s each on 16 vCPUs (AMD EPYC, Intel Xeon).", "rev-vdW-DF2 single points on 2 structures in our DFT code, with a search for lower electronic states (67 atoms): 1,095 s on 16 vCPUs (Intel Xeon).", "RPBE single points on 2 structures in our DFT code, with a search for lower electronic states (67 atoms): 1,273 s on 16 vCPUs (Intel Xeon).", "r²SCAN+rVV10 force constants by finite differences in our DFT code, 3 runs (67 atoms): 1,741 to 2,607 s each on 16 vCPUs (Intel Xeon)."]}